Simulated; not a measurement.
{"formula": "Na3UGe2Te6", "space_group": "C2/m", "property": "Bader charges", "method": {"name": "r²SCAN+rVV10, with Bader's analysis of the density", "program": "our DFT code", "known_error": "In our tests on over 100 crystals, our DFT code's and VASP's mean charges of an element differed by 0.01 e in the median, and by about 0.3 e at most, in perchlorates, where our DFT code's match a calculation with all the electrons."}, "notes": ["A Bader charge is not an oxidation state: in a salt it's usually smaller, and in an alloy it also counts how the atoms share the space.", "Our own script averages the atoms' charges, and gives any maximum of the density on a bond between two like atoms of a non-metal or metalloid to those atoms.", "The values leave out spin–orbit coupling.", "The remaining notes are on the crystal's structure and ground state.", "A partly filled 5f shell has several states in r²SCAN, and a calculation can end in one that is up to 0.1 eV per atom above the lowest, with another gap and another ranking of the magnetic orders.", "The ground state's moments on uranium are the spins alone, without the orbital moments that spin–orbit coupling brings. The real moments on uranium, and their order, may be quite different, or they may vanish.", "With moments on an open 5f shell, the gap in r²SCAN+rVV10 was typically one to two thirds of HSE06's in our tests, both without spin–orbit coupling, which may narrow them.", "r²SCAN+rVV10 can choose the wrong magnetic order, or give one to a crystal that really has none."], "caution": "The crystal's structure or ground state is in some doubt; see the notes after the results.", "values": {"mean_charges_e": {"Na": 0.85, "U": 1.75, "Ge": 0.54, "Te": -0.89}, "mean_basin_volumes_Å3": {"Na": 10.2, "U": 22.0, "Ge": 20.1, "Te": 44.3}}, "structure": {"cell": {"a": 7.547, "b": 13.076, "c": 7.686, "beta": 109.07}, "sites": [["Na", "2a", 0, 0, 0], ["Na", "4g", 0, 0.3318, 0], ["U", "2d", 0, 0.5, 0.5], ["Ge", "4h", 0, 0.1663, 0.5], ["Te", "4i", 0.2421, 0, 0.7241], ["Te", "8j", 0.241, 0.3337, 0.7243]], "relaxed_in": "r²SCAN+rVV10", "starting_structure": "a calculated one from the Alexandria database"}, "ground_state": {"method": "r²SCAN+rVV10", "program": "our DFT code", "energy_above_hull_meV_per_atom": 47, "magnetic_order": "antiferromagnetic"}, "notes_on_the_results": {"notes": ["The remaining notes are on the crystal's structure and ground state.", "The ground state's band edges weren't searched for again with spin–orbit coupling, so its gap with that may be too wide."]}, "run_times": {"this_property": ["Our DFT code, r²SCAN+rVV10 single point with Bader charges (24 atoms, 75 k-points, spin-polarised): 4.3 min on 16 vCPUs (Intel Xeon)."]}}